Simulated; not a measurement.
{"formula": "Ag12Zn2Ga5", "space_group": "C2/m", "property": "relaxed structure and formation energy", "method": {"name": "r²SCAN", "program": "dft", "known_error": "On alloys and other crystals with few anions or none in our tests, it missed measured formation enthalpies by 0.05 eV per atom and volumes by 1.5% on average. Its competing phases and elements may have used any of our builds. Put on one zero, their energies agreed within 0.13 meV per atom in nine of ten, but about one magnetic run in fifty ended in another state."}, "notes": ["The hull is built from a list of measured and predicted phases of these elements, in the same method. Most of those were relaxed by a learned potential and then loosely by DFT, which in a few left the potential's cell as it was.", "In our tests the cohesive energies of 22 transition metals missed by 0.4 eV per atom on average, and a compound carries its elements' errors in proportion.", "The states at the Fermi level are averaged over about 0.1 eV.", "A label such as Ag1 counts that element's sites, in the structure's order.", "The formation energy is relative to fcc Ag, hcp Zn and α-Ga.", "Our list of phases has no other structure of this formula, so none was compared."], "structure": {"cell": {"a": 14.187, "b": 9.095, "c": 5.169, "beta": 103.92}, "sites": [["Ag", "4i", 0.1111, 0, 0.9926], ["Ag", "4i", 0.4473, 0, 0.7144], ["Ag", "8j", 0.0993, 0.2515, 0.6332], ["Ag", "8j", 0.1963, 0.2682, 0.2111], ["Zn", "4g", 0, 0.2456, 0], ["Ga", "2c", 0, 0, 0.5], ["Ga", "4i", 0.211, 0, 0.5151], ["Ga", "4i", 0.3277, 0, 0.1263]], "relaxed_in": "r²SCAN", "before_relaxation": {"source": "a calculated one from the Alexandria database", "space_group": "C2/m", "cell": {"a": 14.36, "b": 9.332, "c": 5.165, "beta": 104.45}, "sites": [["Ag", "4i", 0.1139, 0, 0.9958], ["Ag", "4i", 0.4457, 0, 0.7123], ["Ag", "8j", 0.0995, 0.2478, 0.6252], ["Ag", "8j", 0.1966, 0.2664, 0.2068], ["Zn", "4g", 0, 0.2445, 0], ["Ga", "2c", 0, 0, 0.5], ["Ga", "4i", 0.2162, 0, 0.5215], ["Ga", "4i", 0.3371, 0, 0.1299]]}}, "values": {"formation_energy_eV_per_atom": 0.044, "energy_above_hull_meV_per_atom": 71, "cohesive_energy_eV_per_atom": 2.67, "band_gap_eV": 0.0, "states_at_fermi_level_per_eV_per_atom": 0.29, "unenhanced_sommerfeld_coefficient_mJ_per_K2_per_mol_of_atoms": 0.68, "density_g_per_cm3": 9.1, "volume_Å3_per_atom": 17.04, "magnetic_order": "none", "dimensions_of_bonding": 3, "is_polar": false, "nearest_neighbours_Å": {"Ag–Zn": 2.62, "Ag–Ga": 2.65}, "neighbours": {"Ag1": "5 Ga at 2.65 to 3.37 Å, 2 Zn at 2.74 Å and 5 Ag (2 at 2.83, 2 at 2.93 and 1 at 3.17 Å)", "Ag2": "2 Zn at 2.75 Å, 8 Ag at 2.86 to 3.22 Å and 4 Ga (1 at 3.02, 2 at 3.10 and 1 at 3.26 Å)", "Ag3": "2 Zn at 2.62 and 3.24 Å, 3 Ga (1 at 2.67, 1 at 2.69 and 1 at 2.93 Å) and 7 Ag at 2.82 to 3.22 Å [distorted cuboctahedron]", "Ag4": "4 Ga (2 at 2.70, 1 at 2.88 and 1 at 3.16 Å), 1 Zn at 2.74 Å and 7 Ag at 2.82 to 3.03 Å [cuboctahedron]", "Zn": "10 Ag (8 at 2.62 to 2.75 and 2 at 3.24 Å)", "Ga1": "8 Ag (2 at 2.65, 4 at 2.69 and 2 at 3.37 Å) and 2 Ga at 2.98 Å", "Ga2": "9 Ag at 2.70 to 3.26 Å and 3 Ga (1 at 2.89, 1 at 2.98 and 1 at 3.19 Å)", "Ga3": "10 Ag at 2.67 to 3.16 Å and 2 Ga at 2.89 and 3.19 Å"}, "shortest_distances_of_other_pairs_Å": {"Zn–Ga": 3.42}, "lowest_mixture_of_other_formulas": [{"formula": "Ag4ZnGa", "space_group": "Pnma", "share_of_atoms": 0.632, "formation_energy_eV_per_atom": -0.036, "structure_is_from": "Alexandria"}, {"formula": "Ag3Ga", "space_group": "R3", "share_of_atoms": 0.281, "formation_energy_eV_per_atom": -0.014, "structure_is_by_analogy": true}, {"formula": "Ga", "share_of_atoms": 0.088}], "energy_above_that_mixture_meV_per_atom": 71}, "notes_on_the_results": {"notes": ["DFT reaches this structure both by itself and after a learned potential has taken the relaxation's first steps. No distortion of lower symmetry was looked for, except any that an order of spins or orbitals brings, so the crystal may be unstable against one.", "No lower state came from starting with parallel spins."]}, "run_times": {"relaxation_and_ground_state": ["The learned potential PET-MAD, first guess at the structure, which DFT may not use (19 atoms): 19 s on 4 vCPUs (Intel Xeon).", "r²SCAN single point, 2 runs (19 atoms, spin-polarised): 44 s (32 k-points) and 56 s (36 k-points) on 4 vCPUs (Intel Xeon).", "r²SCAN single point, 4 runs (19 atoms): from 11 s (112 k-points, light settings) to 28 s (288 k-points) on 16 vCPUs (Intel Xeon), summing to 79 s.", "r²SCAN relaxation, 4 runs (19 atoms): from 13 s (45 k-points, 4 steps) to 46 s (135 k-points, 8 steps) on 16 vCPUs, summing to 2.3 min.", "r²SCAN single point with band energies (19 atoms, 144 k-points, bands at 221 k-points): 48 s on 16 vCPUs (Intel Xeon).", "Together these used 79 vCPU-minutes."]}}